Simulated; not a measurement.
{"formula": "MgIn2SnO6", "space_group": "R3", "property": "refractive index and optical absorption", "method": {"name": "r²SCAN by independent particles, moved to HSE06's gap, without excitons, local fields, phonons or spin–orbit coupling", "program": "dft", "known_error": "In our tests on 54 crystals with direct gaps over 1.2 eV, it missed the refractive index measured below the gap by 3% on average, while Abbe numbers were about a quarter too high, and absorption near the edge was often only half the measured."}, "notes": ["The onsets share the error of HSE06's gap. In our tests on 31 oxides and halides of Zn, Cd, Ga, In, Ge, Sn or Sb, HSE06's gap was nearly always narrower than the measured one, by 0.55 eV on average.", "The remaining notes are on the crystal's structure and ground state.", "The gap in r²SCAN is typically 20 to 30% too narrow, by our tests."], "structure": {"cell": {"a": 5.382, "c": 14.298}, "sites": [["Mg", "3a", 0, 0, 0], ["In", "3a", 0, 0, 0.2148], ["In", "3a", 0, 0, 0.7151], ["Sn", "3a", 0, 0, 0.5041], ["O", "9b", 0.0169, 0.7134, 0.6021], ["O", "9b", 0.0214, 0.3772, 0.7702]], "relaxed_in": "r²SCAN", "starting_structure": "a calculated one from the Alexandria database"}, "values": {"refractive_index_at_long_wavelengths": 1.93, "electronic_permittivity": 3.74, "refractive_index_at_589_nm": 1.98, "refractive_index_at_589_nm_by_polarisation": {"across c": 1.99, "along c": 1.95}, "birefringence_at_long_wavelengths": 0.042, "birefringence_at_589_nm": 0.044, "abbe_number": 29, "onset_of_direct_absorption_at_1_per_μm_eV": 3.84, "onset_above_band_gap_eV": 0.39, "onset_of_direct_absorption_at_10_per_μm_eV": 4.47, "direct_absorption_at_589_nm_per_μm": 0, "efficiency_of_an_ideal_solar_cell_0.5_μm_thick_by_direct_absorption_percent": 0.5}, "ground_state": {"method": "r²SCAN", "program": "dft", "energy_above_hull_meV_per_atom": 19, "magnetic_order": "none"}, "notes_on_the_results": {"notes": ["Every transition is moved up by 0.94 eV, which makes the least direct gap 3.51 eV, as in HSE06. The band gap in HSE06 is 3.45 eV, and without phonons nothing is absorbed between the two.", "The transition across r²SCAN's least direct gap, at Γ, is weak: its Kane energy 2|p|²/m is 0.52 eV, as a mean over polarisations (0.78 across c and 0.00 along c). That is summed over the 2 transitions within about 0.03 eV of the lowest. The first transition at that point whose mean Kane energy is 1 eV or more lies 0.37 eV higher.", "Direct absorption that is under 1 per μm, but can still matter in a thick piece, begins at the least direct gap of 3.51 eV.", "The polarisations' onsets lie close together: their spread, from where one reaches 1 per μm to where all do, is 0.06 eV.", "Up to 11 eV, the mean ε₂, smoothed by 0.1 eV, has peaks of 3.4 at 7.6 eV and 4.5 at 10.0 eV."]}, "run_times": {"this_property": ["HSE06 single point with band energies (10 atoms, 98 k-points, bands at 4 k-points): 24 s on 16 vCPUs (AMD EPYC).", "r²SCAN single point with independent-particle optics, 2 runs (10 atoms, 162 k-points): 14 s (1 k-point for the optics, 16 empty bands) and 9.2 min (28 empty bands, k·p interpolation between the k-points) on 4 vCPUs (AMD EPYC).", "Together these used 44 vCPU-minutes."]}}